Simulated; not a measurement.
{"formula": "PbIBr", "space_group": "Pnma", "property": "relaxed structure and formation energy", "method": {"name": "r²SCAN+rVV10", "program": "dft", "known_error": "On compounds with a large volume per atom in our tests, it missed measured formation enthalpies by 0.06 eV per atom and volumes by 1.7% on average. Its competing phases and elements may have used any of our builds. Put on one zero, their energies agreed within 0.13 meV per atom in nine of ten, but about one magnetic run in fifty ended in another state."}, "notes": ["A learned potential took the relaxation's first steps, and DFT finished it. No distortion of lower symmetry was looked for, except any that an order of spins or orbitals brings, so the crystal may be unstable against one.", "The values with spin–orbit coupling rest on a further run, with no atom moved. All the others leave it out. In our tests on four compounds of Pb, formation energies lay 0.12 eV per atom below measured enthalpies on average without the coupling, and 0.03 below with it.", "The hull is built from a list of measured and predicted phases of these elements, in the same method. Most of those were relaxed by a learned potential and then loosely by DFT, which in a few left the potential's cell as it was.", "Without spin–orbit coupling, which lowers free atoms of Tl, Pb, Bi and Po, the cohesive energy is too high.", "The formation energy is relative to fcc Pb, solid I₂ and solid Br₂.", "Without spin–orbit coupling, the gap in r²SCAN+rVV10 of a halide of Tl or Pb is typically about 10% too narrow.", "With spin–orbit coupling a gap in r²SCAN+rVV10 is usually too narrow, so it needn't be nearer the real one than the gap without."], "structure": {"cell": {"a": 8.664, "b": 4.443, "c": 10.485}, "sites": [["Pb", "4c", 0.1639, 0.25, 0.1546], ["I", "4c", 0.0004, 0.25, 0.6708], ["Br", "4c", 0.3428, 0.25, 0.4464]], "relaxed_in": "r²SCAN+rVV10", "before_relaxation": {"source": "a calculated one from the Materials Project", "space_group": "Pnma", "cell": {"a": 8.957, "b": 4.518, "c": 10.88}, "sites": [["Pb", "4c", 0.1491, 0.25, 0.1541], ["I", "4c", 0.0014, 0.25, 0.6762], ["Br", "4c", 0.3431, 0.25, 0.4505]]}}, "values": {"formation_energy_eV_per_atom": -0.896, "energy_above_hull_meV_per_atom": 0, "cohesive_energy_eV_per_atom": 2.91, "band_gap_eV": 2.84, "gap_is_direct": false, "least_direct_gap_eV": 3.0, "density_g_per_cm3": 6.81, "volume_Å3_per_atom": 33.64, "magnetic_order": "none", "formation_energy_with_spin_orbit_eV_per_atom": -0.802, "band_gap_with_spin_orbit_eV": 2.09, "least_direct_gap_with_spin_orbit_eV": 2.24, "dimensions_of_bonding": 3, "is_polar": false, "nearest_neighbours_Å": {"Pb–Br": 2.98, "Pb–I": 3.21}, "neighbours": {"Pb": "4 Br (1 at 2.98, 2 at 3.12 and 1 at 3.43 Å) and 4 I (2 at 3.21 and 2 at 3.66 Å)", "I": "4 Pb (2 at 3.21 and 2 at 3.66 Å, the nearest two 88° apart)", "Br": "4 Pb (1 at 2.98, 2 at 3.12 and 1 at 3.43 Å)"}, "lowest_mixture_of_other_formulas": [{"formula": "PbBr2", "space_group": "Pnma", "share_of_atoms": 0.5, "formation_energy_eV_per_atom": -1.055, "structure_is_from": "the Materials Project"}, {"formula": "PbI2", "space_group": "P6_3mc", "share_of_atoms": 0.5, "formation_energy_eV_per_atom": -0.732, "structure_is_from": "the Materials Project"}], "energy_above_that_mixture_meV_per_atom": -2}, "notes_on_the_results": {"notes": ["Through its 4 I and 4 Br, Pb shares faces with 4 Pb, edges with 2 Pb, and corners with 8 Pb.", "Another structure of this formula, one from OQMD in space group P3m1, lies 23 meV per atom above the crystal.", "No moments survive from a start with parallel spins.", "The band gap is indirect, from the zone-boundary point k = (0, 0.5, 0.5) to a point near k = (0.11, 0, 0.37). The least direct gap lies at a point near k = (0, 0, 0.39). Here k is in the reciprocal axes of the conventional cell."]}, "run_times": {"relaxation_and_ground_state": ["r²SCAN+rVV10 single point, 2 runs (12 atoms): 5 s (16 k-points) and 16 s (24 k-points, spin-polarised) on 4 vCPUs.", "r²SCAN+rVV10 relaxation (12 atoms, 24 k-points, 9 steps): 27 s on 4 vCPUs (Intel Xeon 6975P-C).", "r²SCAN+rVV10 relaxation (12 atoms, 108 k-points, 2 steps): 3 s on one H100 GPU.", "r²SCAN+rVV10 single point with band energies, 3 runs (12 atoms, 45 k-points): from 11 s (bands at 27 k-points) to 24 s (bands at 64 k-points) on 4 vCPUs (Intel Xeon), summing to 55 s.", "r²SCAN+rVV10+SOC single point with band energies, 2 runs (12 atoms, 16 k-points): 15 s (bands at 14 k-points) and 15 s (with a search for the band edges over many further k-points) on 16 vCPUs.", "Together these used 15 vCPU-minutes and 3 s of an H100."]}}